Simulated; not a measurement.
{"formula": "Sc2Pt5Al", "space_group": "Pbam", "property": "relaxed structure and formation energy", "method": {"name": "r²SCAN", "program": "our DFT code", "known_error": "On alloys and other crystals with few anions or none in our tests, it missed measured formation enthalpies by 0.05 eV per atom and volumes by 1.5% on average. Its competing phases and elements may have used any of our builds. Put on one zero, their energies agreed within 0.13 meV per atom in nine of ten, but about one magnetic run in fifty ended in another state."}, "notes": ["A learned potential took the relaxation's first steps, and DFT finished it. No distortion of lower symmetry was looked for, except any that an order of spins or orbitals brings, so the crystal may be unstable against one.", "The values with spin–orbit coupling rest on a further run, with no atom moved. All the others leave it out. In our tests on six compounds, our DFT code and VASP differed by 0.01 eV per atom on average in the coupling's effect on the formation energy.", "The hull is built from a list of measured and predicted phases of these elements, in the same method. Most of those were relaxed by a learned potential and then loosely by DFT, which in a few left the potential's cell as it was.", "In our tests the cohesive energies of 22 transition metals missed by 0.4 eV per atom on average, and a compound carries its elements' errors in proportion.", "The states at the Fermi level are averaged over about 0.1 eV.", "A label such as Pt1 counts that element's sites, in the structure's order.", "The formation energy is relative to hcp Sc (ferromagnetic in r²SCAN, unlike the real metal; the moments lower that metal by about 40 meV per Sc atom), fcc Pt and fcc Al.", "Our list of phases has no other structure of this formula, so none was compared."], "values": {"formation_energy_eV_per_atom": -1.201, "energy_above_hull_meV_per_atom": 3, "cohesive_energy_eV_per_atom": 6.21, "band_gap_eV": 0.0, "states_at_fermi_level_per_eV_per_atom": 0.58, "unenhanced_sommerfeld_coefficient_mJ_per_K2_per_mol_of_atoms": 1.37, "density_g_per_cm3": 14.34, "volume_Å3_per_atom": 15.81, "magnetic_order": "none", "formation_energy_with_spin_orbit_eV_per_atom": -1.167, "band_gap_with_spin_orbit_eV": 0.0, "states_at_fermi_level_with_spin_orbit_per_eV_per_atom": 0.58, "dimensions_of_bonding": 3, "is_polar": false, "nearest_neighbours_Å": {"Pt–Al": 2.6, "Sc–Pt": 2.74}, "neighbours": {"Sc": "10 Pt at 2.74 to 2.86 Å and 2 Al at 3.09 Å [cuboctahedron]", "Pt1": "4 Sc at 2.78 Å, 2 Al at 2.79 Å and 6 Pt (2 at 2.88 and 4 at 2.89 Å) [cuboctahedron]", "Pt2": "2 Al at 2.60 Å, 4 Sc at 2.79 to 2.86 Å and 6 Pt (2 at 2.89, 2 at 2.90 and 2 at 2.99 Å)", "Pt3": "1 Al at 2.71 Å, 4 Sc (2 at 2.74 and 2 at 2.77 Å) and 7 Pt at 2.80 to 2.99 Å [cuboctahedron]", "Al": "8 Pt (4 at 2.60, 2 at 2.71 and 2 at 2.79 Å) and 4 Sc at 3.09 Å [cuboctahedron]"}, "shortest_distances_of_other_pairs_Å": {"Sc–Sc": 3.7}, "lowest_mixture_of_other_formulas": [{"formula": "ScPt2", "space_group": "I4_1/amd", "share_of_atoms": 0.562, "formation_energy_eV_per_atom": -1.218, "structure_is_from": "Alexandria"}, {"formula": "ScPt5Al2", "space_group": "I4/mmm", "share_of_atoms": 0.25, "formation_energy_eV_per_atom": -1.143, "structure_is_by_analogy": true}, {"formula": "ScPt3Al2", "space_group": "P6_3/mmc", "share_of_atoms": 0.188, "formation_energy_eV_per_atom": -1.243, "structure_is_by_analogy": true}], "energy_above_that_mixture_meV_per_atom": 3}, "structure": {"cell": {"a": 5.588, "b": 11.11, "c": 4.074}, "sites": [["Sc", "4g", 0.1921, 0.1405, 0], ["Pt", "2b", 0, 0, 0.5], ["Pt", "4g", 0.1985, 0.3942, 0], ["Pt", "4h", 0.0511, 0.7424, 0.5], ["Al", "2d", 0, 0.5, 0.5]], "relaxed_in": "r²SCAN", "before_relaxation": {"source": "a calculated one from the Alexandria database", "space_group": "Pbam", "cell": {"a": 5.619, "b": 11.178, "c": 4.105}, "sites": [["Sc", "4g", 0.1921, 0.1404, 0], ["Pt", "2b", 0, 0, 0.5], ["Pt", "4g", 0.1974, 0.394, 0], ["Pt", "4h", 0.0515, 0.743, 0.5], ["Al", "2d", 0, 0.5, 0.5]]}}, "notes_on_the_results": {"notes": ["The relaxed crystal is itself among the listed phases, one from Alexandria.", "No lower state came from starting with parallel spins."]}, "run_times": {"relaxation_and_ground_state": ["The learned potential PET-MAD, first guess at the structure, which DFT may not use (16 atoms): 15 s on 4 vCPUs (Intel Xeon).", "Our DFT code, r²SCAN single point, 2 runs (16 atoms): 15 s (140 k-points, light settings) and 19 s (32 k-points, spin-polarised) on 4 vCPUs (AMD EPYC).", "Our DFT code, r²SCAN single point, 3 runs (16 atoms): from 8 s (140 k-points, spin-polarised, light settings) to 15 s (378 k-points) on 16 vCPUs (AMD EPYC), summing to 35 s.", "Our DFT code, r²SCAN relaxation (16 atoms, 168 k-points, 6 steps): 15 s on 16 vCPUs (AMD EPYC).", "Our DFT code, r²SCAN single point with band energies (16 atoms, 180 k-points, bands at 170 k-points): 30 s on 16 vCPUs (AMD EPYC).", "Our DFT code, r²SCAN single point with density of states (16 atoms, 108 k-points, 864-point k-mesh for the density of states): 18 s on 16 vCPUs (AMD EPYC).", "Our DFT code, r²SCAN+SOC single point with density of states (16 atoms, 108 k-points, 864-point k-mesh for the density of states): 59 s on 16 vCPUs (AMD EPYC).", "Together these used 45 vCPU-minutes."]}}